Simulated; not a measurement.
{"material": "amorphous SiO₂/largely crystalline HfO₂ with an oxide layer of 50% Ge and 50% Pm", "family": "dipole layers between amorphous silica and largely crystalline hafnia", "design": {"dopant": "Pm", "codopant": "Ge", "share": 50}, "added_cations_1e14_per_cm2": {"Ge": 3.63, "Pm": 3.63}, "method": "Learned potentials made this structure. NEP89 quenched the two films, and PET-MAD relaxed them, and then, with every mass set to 25 u, melted the middle of the stack at 5000 K, held it at 3200 K for 4.5 ps, cooled it to 1400 K in 9 ps and then to 100 K, and relaxed it. r²SCAN in our DFT code at 500 eV (PAW, Γ point, dipole correction) then relaxed it for up to 12 steps, towards 0.12 eV/Å. Atoms tagged 0 stayed where the potentials put them, and those tagged 2 moved as one body. The undoped stacks' and crystalline oxides' values were calculated beforehand in our DFT code, with the same PAW files. A threshold shift is the vacuum step of a blank, which is the same stack with a layer of HfO₂, less this stack's. The learned potential is poor for open 4f shells, so it melted La in place of Pm, and only the DFT relaxation tells the two apart. There Pm is trivalent, with its 4f electrons held in the core, so their levels are left out of the gap.", "check_against_measurements": "This method missed its check: for six elements, differences between mean shifts were 0.32 V off, where 0.25 was allowed and predicting no change gives 0.44. That supports a large change's direction, and not its size. The other quantities are unchecked. No measured shift was compared for Ge. No measured shift was compared for Pm.", "limits": "There is no silicon channel, gate metal or fixed charge, and the layer was put at the interface by hand. The potentials have no explicit long-range electrostatics. PET-MAD's energies favour large dipoles more than r²SCAN's do, so it probably exaggerates differences between layers. The slab's free faces can set its gap. The melt's height is fixed by an assumed volume for each oxide, which the added thickness mostly repeats.", "note": "This is one small glass. Its step scatters from glass to glass by 0.6 to 1.2 V, depending on the layer, so only the mean of many is a prediction. A state's shares are as our DFT code divides it among the atoms, and another division would give other shares.", "caution": "Some of these results are doubtful; see the notes after them.", "zero_of_the_shifts": "The blank only adds HfO₂ to HfO₂, which should shift nothing, yet its vacuum step lies 0.26 ± 0.05 V from that of the stack with no layer, for an unknown cause. So the zero of these shifts is unsure by about that much, and those from the blank were mostly more negative than the measured ones. This layer's mean shift is negative from the blank and positive from the stack with no layer, so the calculation doesn't show which way it moves a threshold.", "threshold_shift_of_all_cells_V": {"mean": -0.233, "standard_error": 0.072, "cells": 126, "mean_from_the_stack_with_no_layer": 0.036}, "r2SCAN": {"vacuum_step_hafnia_less_silica_eV": -0.599, "slab_gap_eV": 3.984, "highest_filled_state_shares": {"O": 0.95, "Si": 0.0, "Hf": 0.05, "Pm": 0.0, "Ge": 0.0}, "lowest_empty_state_shares": {"O": 0.49, "Si": 0.03, "Hf": 0.03, "Pm": 0.38, "Ge": 0.07}, "threshold_shift_V": -0.818, "largest_force_left_eV_per_angstrom": 0.074, "dopants": {"Ge": {"effective_coordination_number": 4.66, "oxygen_bond_angstrom": 1.81, "share_of_its_oxygens_on_Si": 0.12, "share_of_its_oxygens_on_Hf": 0.75}, "Pm": {"effective_coordination_number": 5.3, "oxygen_bond_angstrom": 2.376, "share_of_its_oxygens_on_Si": 0.35, "share_of_its_oxygens_on_Hf": 0.6}}, "Si_O_Si_bridges": 45, "oxygens_on_one_Si": 7, "O_O_bonds": 0}, "structure_from_the_learned_potentials": {"cell_angstrom": [10.5, 10.5, 29.0], "elements": "O O O O O O Si O O O O O Si Si O O Si O O Si O O Si Si O O O Si O Si Si O O O O O Si O O O Si O O Si Si Si O Si Si Si Si Si O O Si Si O O O O O Si O O Si O O O O O O O Hf O Hf Hf O Hf Hf Hf O Hf O O O O O O O Hf Hf O Hf Hf O O O O Hf O O O Hf O O O O Hf O O O O O Hf O O O Hf Hf Hf O Hf O O O Hf Hf O O O O O O O O O O Hf Hf O O O Hf O Pm O O Pm O O O O Pm O Ge O Ge Ge O Pm O O O O O Ge", "tags": "1101110100001111010000111111010101100110101000101111100111111001100000012111212122221221212121112122112121121112211121111222212211221222212111221111111111111111111111", "positions_angstrom": [[8.212, 4.587, 10.49], [1.483, 3.257, 13.141], [5.738, 10.232, 6.165], [3.423, 6.448, 18.56], [8.078, 6.01, 12.688], [4.324, 1.198, 10.587], [6.43, 6.566, 7.393], [2.709, 7.886, 11.629], [1.25, 0.537, 7.278], [0.655, 1.933, 5.158], [3.642, 8.702, 6.603], [6.142, 5.999, 8.915], [3.544, 6.662, 12.298], [5.186, 6.925, 9.885], [10.054, 1.324, 8.954], [6.052, 0.108, 11.803], [0.728, 7.141, 7.794], [2.205, 1.836, 9.346], [9.621, 7.134, 5.248], [8.644, 1.46, 8.132], [10.139, 5.967, 7.552], [3.02, 0.403, 5.485], [1.051, 4.816, 13.073], [7.946, 2.237, 13.398], [4.093, 2.467, 12.728], [8.477, 2.409, 11.855], [0.448, 9.181, 11.07], [9.04, 5.613, 11.404], [0.461, 9.756, 5.052], [6.726, 9.203, 11.527], [0.999, 1.764, 8.315], [2.472, 5.55, 12.732], [2.16, 6.698, 7.142], [1.196, 7.48, 9.334], [6.095, 2.952, 11.092], [4.944, 6.432, 6.679], [1.363, 0.512, 5.662], [7.764, 2.389, 9.142], [8.241, 9.432, 10.92], [7.773, 0.113, 7.906], [3.352, 0.668, 9.471], [8.379, 9.39, 5.736], [3.128, 7.894, 15.579], [7.14, 9.61, 6.793], [4.124, 10.233, 6.543], [3.674, 7.267, 7.314], [3.827, 3.8, 17.681], [10.28, 2.947, 6.143], [1.806, 8.535, 10.416], [9.512, 8.508, 11.293], [2.734, 2.346, 13.663], [7.643, 3.06, 10.6], [10.472, 5.032, 11.87], [0.056, 8.493, 7.199], [9.87, 8.713, 5.746], [5.328, 1.64, 11.838], [9.024, 1.338, 14.182], [3.234, 1.433, 18.298], [4.572, 6.81, 13.592], [9.496, 8.282, 12.933], [6.922, 8.37, 12.937], [9.252, 5.818, 6.195], [8.962, 2.128, 6.681], [5.911, 8.24, 10.498], [8.164, 7.453, 13.457], [9.746, 4.379, 5.552], [3.961, 7.389, 8.909], [6.796, 8.162, 7.456], [7.65, 5.815, 6.601], [4.055, 0.388, 8.036], [0.745, 3.134, 7.458], [2.628, 9.764, 9.832], [5.18, 6.605, 22.417], [8.651, 6.812, 20.222], [6.925, 2.888, 19.732], [7.822, 8.475, 16.601], [5.179, 2.721, 23.891], [8.693, 0.29, 18.754], [3.429, 4.017, 23.521], [0.034, 6.297, 16.168], [1.68, 2.722, 23.893], [6.93, 9.268, 23.518], [10.43, 0.238, 22.132], [6.929, 2.768, 21.936], [8.643, 4.031, 19.928], [5.182, 7.974, 23.888], [5.179, 10.414, 23.943], [5.156, 5.735, 16.036], [3.427, 2.767, 21.936], [3.548, 2.816, 19.747], [3.429, 9.268, 23.518], [1.984, 4.155, 19.648], [6.927, 4.018, 23.521], [0.034, 3.233, 19.88], [1.08, 2.67, 16.226], [0.01, 5.156, 18.848], [3.429, 0.24, 22.129], [3.425, 3.229, 14.981], [8.677, 6.604, 22.419], [10.433, 8.018, 21.932], [1.715, 9.358, 20.106], [8.56, 1.546, 20.345], [10.43, 9.265, 23.52], [1.641, 1.707, 20.296], [3.43, 5.49, 22.131], [9.132, 4.907, 16.649], [6.893, 4.285, 18.109], [1.679, 6.604, 22.416], [0.61, 8.131, 15.492], [1.593, 6.803, 20.283], [5.865, 8.551, 15.858], [8.68, 7.973, 23.889], [8.679, 10.414, 23.948], [5.202, 5.447, 18.357], [5.132, 4.118, 19.891], [5.238, 6.798, 20.274], [10.43, 2.765, 21.939], [8.462, 5.564, 18.504], [10.38, 8.186, 19.781], [1.566, 0.33, 18.678], [9.198, 7.352, 17.608], [5.18, 1.354, 22.418], [3.43, 8.017, 21.934], [1.679, 5.163, 23.944], [5.179, 5.164, 23.945], [6.854, 8.178, 19.869], [1.679, 1.354, 22.42], [8.681, 2.723, 23.893], [1.528, 10.311, 16.571], [1.138, 7.382, 17.866], [8.676, 5.163, 23.947], [6.928, 5.49, 22.131], [5.093, 9.296, 19.816], [6.933, 8.018, 21.933], [1.679, 7.972, 23.887], [6.932, 0.242, 22.13], [1.68, 10.413, 23.946], [3.436, 8.131, 19.833], [10.428, 4.018, 23.522], [5.247, 1.589, 20.158], [7.248, 1.664, 18.091], [10.302, 1.821, 18.425], [8.681, 1.355, 22.421], [10.427, 5.49, 22.133], [0.302, 10.282, 14.543], [4.569, 6.088, 11.145], [7.785, 3.573, 14.362], [5.574, 4.19, 14.075], [3.166, 9.191, 18.031], [8.765, 10.176, 16.397], [10.375, 9.712, 18.482], [1.749, 5.217, 16.855], [5.138, 0.216, 17.949], [6.747, 6.883, 18.2], [1.744, 5.744, 18.739], [8.335, 7.246, 15.022], [2.497, 3.606, 16.505], [1.97, 8.586, 16.714], [9.283, 7.034, 10.632], [9.224, 2.682, 16.26], [7.116, 9.477, 18.26], [0.41, 5.36, 14.434], [2.219, 0.874, 13.885], [8.647, 9.311, 20.196], [6.324, 1.91, 13.341], [4.734, 7.313, 15.362]]}, "structure_after_r2SCAN": {"cell_angstrom": [10.5, 10.5, 29.0], "elements": "O O O O O O Si O O O O O Si Si O O Si O O Si O O Si Si O O O Si O Si Si O O O O O Si O O O Si O O Si Si Si O Si Si Si Si Si O O Si Si O O O O O Si O O Si O O O O O O O Hf O Hf Hf O Hf Hf Hf O Hf O O O O O O O Hf Hf O Hf Hf O O O O Hf O O O Hf O O O O Hf O O O O O Hf O O O Hf Hf Hf O Hf O O O Hf Hf O O O O O O O O O O Hf Hf O O O Hf O Pm O O Pm O O O O Pm O Ge O Ge Ge O Pm O O O O O Ge", "tags": "1101110100001111010000111111010101100110101000101111100111111001100000012111212122221221212121112122112121121112211121111222212211221222212111221111111111111111111111", "positions_angstrom": [[7.974, 4.524, 10.398], [1.244, 3.051, 12.873], [5.738, 10.232, 6.165], [3.021, 6.02, 18.362], [8.009, 5.883, 12.58], [4.212, 0.938, 10.621], [6.43, 6.566, 7.393], [2.647, 7.773, 11.594], [1.25, 0.537, 7.278], [0.655, 1.933, 5.158], [3.642, 8.702, 6.603], [6.142, 5.999, 8.915], [3.394, 6.44, 12.167], [5.14, 6.848, 9.881], [10.051, 1.337, 8.95], [5.991, -0.007, 11.824], [0.728, 7.141, 7.794], [2.2, 1.798, 9.346], [9.621, 7.134, 5.248], [8.644, 1.46, 8.132], [10.139, 5.967, 7.552], [3.02, 0.403, 5.485], [0.857, 4.621, 12.84], [7.696, 2.182, 13.406], [3.865, 2.261, 12.674], [8.262, 2.409, 11.887], [0.363, 9.079, 11.054], [8.896, 5.518, 11.255], [0.461, 9.756, 5.052], [6.664, 9.097, 11.562], [0.999, 1.764, 8.315], [2.289, 5.336, 12.501], [2.16, 6.698, 7.142], [1.146, 7.38, 9.345], [5.904, 2.787, 11.016], [4.944, 6.432, 6.679], [1.363, 0.512, 5.662], [7.709, 2.327, 9.134], [8.166, 9.355, 10.942], [7.773, 0.113, 7.906], [3.271, 0.558, 9.442], [8.379, 9.39, 5.736], [2.799, 7.494, 15.38], [7.14, 9.61, 6.793], [4.124, 10.233, 6.543], [3.674, 7.267, 7.314], [3.387, 3.405, 17.51], [10.28, 2.947, 6.143], [1.731, 8.452, 10.412], [9.428, 8.404, 11.263], [2.42, 2.104, 13.482], [7.458, 2.99, 10.579], [10.324, 4.867, 11.609], [0.056, 8.493, 7.199], [9.87, 8.713, 5.746], [5.184, 1.482, 11.828], [8.751, 1.254, 14.198], [2.863, 1.032, 18.128], [4.407, 6.449, 13.483], [9.406, 8.143, 12.898], [6.848, 8.248, 12.966], [9.252, 5.818, 6.195], [8.962, 2.128, 6.681], [5.847, 8.124, 10.56], [8.084, 7.281, 13.387], [9.746, 4.379, 5.552], [3.961, 7.389, 8.909], [6.796, 8.162, 7.456], [7.65, 5.815, 6.601], [4.055, 0.388, 8.036], [0.745, 3.134, 7.458], [2.492, 9.671, 9.729], [4.757, 6.151, 22.224], [8.22, 6.394, 20.058], [6.524, 2.487, 19.545], [7.484, 8.171, 16.466], [4.756, 2.267, 23.697], [8.301, -0.086, 18.579], [3.006, 3.563, 23.327], [-0.336, 6.063, 15.917], [1.257, 2.268, 23.7], [6.508, 8.814, 23.325], [10.007, -0.216, 21.939], [6.506, 2.313, 21.743], [8.232, 3.624, 19.731], [4.759, 7.519, 23.695], [4.756, 9.959, 23.749], [4.787, 5.36, 15.917], [3.004, 2.312, 21.742], [3.138, 2.423, 19.554], [3.007, 8.814, 23.325], [1.574, 3.75, 19.443], [6.504, 3.563, 23.327], [-0.362, 2.871, 19.722], [0.623, 2.28, 16.002], [-0.402, 4.809, 18.756], [3.007, -0.215, 21.935], [3.013, 2.982, 14.833], [8.254, 6.149, 22.225], [10.01, 7.564, 21.738], [1.353, 8.935, 19.899], [8.115, 1.124, 20.164], [10.007, 8.811, 23.326], [1.22, 1.303, 20.103], [3.008, 5.036, 21.938], [8.831, 4.638, 16.495], [6.521, 3.885, 17.911], [1.256, 6.149, 22.223], [0.289, 7.928, 15.321], [1.202, 6.397, 20.088], [5.573, 8.169, 15.682], [8.257, 7.518, 23.696], [8.256, 9.96, 23.754], [4.811, 5.041, 18.185], [4.742, 3.682, 19.7], [4.836, 6.349, 20.068], [10.007, 2.311, 21.745], [8.075, 5.192, 18.326], [9.963, 7.776, 19.556], [1.202, -0.068, 18.533], [8.827, 7.062, 17.544], [4.758, 0.9, 22.224], [3.008, 7.562, 21.74], [1.256, 4.709, 23.75], [4.756, 4.709, 23.752], [6.471, 7.752, 19.692], [1.256, 0.899, 22.227], [8.258, 2.269, 23.7], [1.257, 9.988, 16.452], [0.777, 7.026, 17.647], [8.253, 4.709, 23.753], [6.505, 5.035, 21.937], [4.71, 8.858, 19.719], [6.51, 7.564, 21.739], [1.256, 7.518, 23.694], [6.509, -0.213, 21.937], [1.257, 9.959, 23.752], [3.041, 7.686, 19.644], [10.006, 3.563, 23.329], [4.838, 1.151, 19.967], [6.818, 1.268, 17.896], [9.847, 1.514, 18.237], [8.258, 0.901, 22.228], [10.004, 5.036, 21.939], [0.002, 10.171, 14.593], [4.443, 5.925, 11.02], [7.426, 3.465, 14.392], [5.168, 3.9, 14.076], [2.88, 8.767, 17.843], [8.421, 9.872, 16.262], [9.999, 9.371, 18.326], [1.289, 4.827, 16.688], [4.762, -0.189, 18.007], [6.356, 6.483, 18.015], [1.327, 5.355, 18.535], [8.231, 6.96, 14.94], [2.036, 3.231, 16.34], [1.669, 8.237, 16.524], [9.167, 6.966, 10.539], [8.778, 2.423, 16.246], [6.723, 9.096, 18.106], [0.202, 5.187, 14.187], [1.872, 0.641, 13.699], [8.26, 8.896, 19.999], [6.084, 1.795, 13.318], [4.424, 6.954, 15.24]]}, "notes_on_the_results": {"known_limit": "Where our DFT code holds a lanthanide's 4f shell in the core, it uses pslibrary's PAW files with an added f projector. That projector was set by agreement with VASP, so a repeat in VASP isn't wholly independent. "}, "run_times": ["melt and quench of 2 cells with the learned potential PET-MAD, 64 runs (166 atoms): 2,229 to 7,440 s each on 4 vCPUs (AMD EPYC, Intel Xeon).", "r²SCAN relaxation in our DFT code, 127 runs (166 atoms): 146 to 2,264 s each on 16 vCPUs (AMD EPYC, Intel Xeon).", "HSE06 single point in our DFT code, 4 runs (166 atoms): 524 to 1,050 s each on 16 vCPUs (AMD EPYC, Intel Xeon)."]}